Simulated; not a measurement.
{"formula": "Cu2MnSe4", "space_group": "Imma", "property": "Bader charges", "method": {"name": "r²SCAN, with Bader's analysis of the density", "program": "our DFT code", "known_error": "In our tests on over 100 crystals, our DFT code's and VASP's mean charges of an element differed by 0.01 e in the median, and by about 0.3 e at most, in perchlorates, where our DFT code's match a calculation with all the electrons."}, "notes": ["Sites are numbered by element in the order of the structure's list, and are given only where an element's atoms differ by 0.05 e or more.", "A Bader charge is not an oxidation state: in a salt it's usually smaller, and in an alloy it also counts how the atoms share the space.", "Our own script averages the atoms' charges, and gives any maximum of the density on a bond between two like atoms of a non-metal or metalloid to those atoms.", "Electrons between the atoms, as in an electride, count as an atom's unless the density has a maximum there.", "The remaining notes are on the crystal's structure and ground state.", "Without a U, r²SCAN can turn an insulating sulfide or selenide with moments into a metal, as r²SCAN did GaV₄S₈ in our tests, though most such metals had no gap in HSE06 either.", "r²SCAN can give a metal moments that are too large, or that the real one lacks, and can choose the wrong order."], "values": {"mean_charges_e": {"Cu": 0.52, "Mn": 1.16, "Se": -0.55}, "charges_of_unlike_sites_e": {"Cu1": 0.57, "Cu2": 0.48, "Se1": -0.62, "Se2": -0.48}, "mean_basin_volumes_Å3": {"Cu": 13.3, "Mn": 10.3, "Se": 25.4}}, "structure": {"cell": {"a": 7.075, "b": 7.156, "c": 10.93}, "sites": [["Cu", "4a", 0, 0, 0], ["Cu", "4e", 0, 0.25, 0.6069], ["Mn", "4c", 0.25, 0.25, 0.25], ["Se", "8h", 0, 0.0086, 0.2541], ["Se", "8i", 0.2287, 0.25, 0.0189]], "relaxed_in": "r²SCAN", "starting_structure": "a calculated one from the Alexandria database"}, "ground_state": {"method": "r²SCAN", "program": "our DFT code", "energy_above_hull_meV_per_atom": 50, "magnetic_order": "ferromagnetic"}, "run_times": {"this_property": ["Our DFT code, r²SCAN single point with Bader charges (14 atoms, 384 k-points, spin-polarised): 61 s on 16 vCPUs (AMD EPYC)."]}}